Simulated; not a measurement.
{"formula": "YNi2Si2", "space_group": "P4/nmm", "property": "plasma frequency and Fermi velocity", "method": {"name": "r²SCAN", "program": "The DFT code and BoltzTraP2 26.3.1", "known_error": "In our tests on 28 metals, its plasma frequencies missed the measured ones by 13% in the median and were mostly too high, most of all in the magnets Fe and FeSn, at 1.7 and 2.6 times the measured."}, "notes": ["BoltzTraP2 interpolated the bands from 2256 irreducible k-points. The sums over the Fermi surface are at 300 K, without spin–orbit coupling. The plasma frequency is Drude's, unscreened. All electrons are taken to have one mean free path λ, which isn't calculated. Correlations that make electrons heavier are left out."], "values": {"plasma_frequency_eV": 4.99, "rms_fermi_velocity_1e5_m_per_s": 5.31, "resistivity_times_mean_free_path_1e-16_ohm_m2": 10.8, "lowest_plasma_frequency_eV": 4.08, "highest_plasma_frequency_eV": 5.39, "resistivity_times_mean_free_path_along_best_axis_1e-16_ohm_m2": 9.17, "resistivity_times_mean_free_path_along_worst_axis_1e-16_ohm_m2": 17.0}, "structure": {"origin_choice": 2, "cell": {"a": 3.93, "c": 9.486}, "sites": [["Y", "2c", 0.25, 0.25, 0.2506], ["Ni", "2a", 0.75, 0.25, 0], ["Ni", "2c", 0.25, 0.25, 0.626], ["Si", "2b", 0.75, 0.25, 0.5], ["Si", "2c", 0.25, 0.25, 0.8711]], "relaxed_in": "r²SCAN", "starting_structure": "a calculated one from the Alexandria database"}, "ground_state": {"method": "r²SCAN", "program": "dft", "energy_above_hull_meV_per_atom": 0, "magnetic_order": "none"}, "notes_on_the_results": {"notes": ["The plasma frequency is 5.39 eV in the ab plane and 4.08 along c, with a root mean square of 4.99. On their own k-mesh, these sums have 0.49 states per eV and atom at the Fermi level.", "The resistivity times λ is 9.17 × 10⁻¹⁶ Ω m² in the ab plane and 17.0 along c, with a harmonic mean of 10.8."]}, "run_times": {"this_property": ["r²SCAN single point with band energies (10 atoms, 294 k-points, bands at 60 k-points): 14 s on 4 vCPUs (AMD EPYC).", "r²SCAN single point with band energies, 9 runs (10 atoms, 294 k-points): from 7 s (bands at 147 k-points) to 19 s (bands at 1,128 k-points) on 16 vCPUs (AMD EPYC), summing to 2.0 min.", "BoltzTraP2, band interpolation and Boltzmann transport, 5 runs (10 atoms, 7 bands): from 6 s (60 irreducible k-points) to 49 s (2,256 irreducible k-points) on 4 vCPUs (AMD EPYC), summing to 82 s.", "Together these used 38 vCPU-minutes."]}}